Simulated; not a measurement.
{"formula": "Ba4GeBi", "space_group": "C2/c", "property": "plasma frequency and Fermi velocity", "method": {"name": "r²SCAN", "program": "The DFT code and BoltzTraP2 26.3.1", "known_error": "In our tests on 28 metals, its plasma frequencies missed the measured ones by 13% in the median and were mostly too high, most of all in the magnets Fe and FeSn, at 1.7 and 2.6 times the measured."}, "notes": ["BoltzTraP2 interpolated the bands from 2130 irreducible k-points. The sums over the Fermi surface are at 300 K, without spin–orbit coupling. The plasma frequency is Drude's, unscreened. All electrons are taken to have one mean free path λ, which isn't calculated. Correlations that make electrons heavier are left out.", "These are the figures of the magnetic order that is given, and can change much with that order."], "caution": "The crystal's structure or ground state is in some doubt; see the notes after the results.", "values": {"plasma_frequency_eV": 1.55, "rms_fermi_velocity_1e5_m_per_s": 3.01, "resistivity_times_mean_free_path_1e-16_ohm_m2": 68.8, "lowest_plasma_frequency_eV": 0.93, "highest_plasma_frequency_eV": 2.26, "resistivity_times_mean_free_path_along_best_axis_1e-16_ohm_m2": 35.7, "resistivity_times_mean_free_path_along_worst_axis_1e-16_ohm_m2": 177, "spin_polarisation_of_current_percent": -34}, "structure": {"cell": {"a": 10.776, "b": 15.216, "c": 7.972, "beta": 123.26}, "sites": [["Ba", "8f", 0.1134, 0.1708, 0.0835], ["Ba", "8f", 0.212, 0.4399, 0.2851], ["Ge", "4e", 0, 0.999, 0.25], ["Bi", "4e", 0, 0.6356, 0.25]], "relaxed_in": "r²SCAN", "starting_structure": "a calculated one from the Alexandria database"}, "ground_state": {"method": "r²SCAN", "program": "dft", "energy_above_hull_meV_per_atom": 70, "magnetic_order": "ferromagnetic"}, "notes_on_the_results": {"notes": ["The plasma frequency is 2.26 eV at 8° from c, 1.10 at 8° from the normal to the bc plane and 0.93 along b, with a root mean square of 1.55.", "The resistivity times λ is 35.7 × 10⁻¹⁶ Ω m² at 13° from c, 100 at 13° from the normal to the bc plane and 177 along b, with a harmonic mean of 68.8.", "The mean plasma frequency is 0.89 eV for the majority spin and 1.27 eV for the minority spin, which add in squares. In these sums the two spins have 0.14 and 0.32 states per eV and atom, with root-mean-square velocities of 3.10 and 2.97 × 10⁵ m/s. With one relaxation time, the current's spin polarisation is 34%, in favour of the minority spin.", "The remaining notes are on the crystal's structure and ground state.", "DFT often gives a metal weak moments that the real one lacks, so this one's may not be real."]}, "run_times": {"this_property": ["r²SCAN single point with band energies, 11 runs (12 atoms, 168 k-points, spin-polarised): from 47 s (bands at 48 k-points) to 2.5 min (bands at 788 k-points) on 16 vCPUs (AMD EPYC), summing to 19 min.", "BoltzTraP2, band interpolation and Boltzmann transport, 5 runs (12 atoms): from 3 s (11 bands, 48 irreducible k-points) to 27 s (12 bands, 2,130 irreducible k-points) on 4 vCPUs (AMD EPYC), summing to 43 s.", "Together these used 5.2 vCPU-hours."]}}